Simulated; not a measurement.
{"formula": "Rb2ThF6", "space_group": "P-62m", "property": "point defect", "of": {"defect": "Y on Th's site"}, "method": {"name": "r²SCAN supercell at one k-point, searched from several starting structures in PBEsol, corrected for its size, and set against HSE06's band edges", "program": "VASP 6.6.1, with our DFT code for the band edges and the permittivity, and pydefect 0.10.1 for the correction", "known_error": "Twenty-four acceptors' levels were 0.26 eV from measured ones on average, and mostly too deep, and localised holes were up to 0.8 eV too deep; formation energies were 0.5 eV off for Schottky and Frenkel pairs, nearly all in halides, and a like calculation of neutral oxygen vacancies was 0.8 eV off."}, "notes": ["Charges from +1 to −1 were calculated, in a supercell of 54 atoms whose images lie 10.3 Å apart. There, at one mean-value k-point, away from Γ, VASP relaxed eleven defect structures with PBEsol, and then, with r²SCAN, the best at each charge that the defect held. A relaxation stops, often at its first step in the second functional, once it is predicted to gain under 4 meV more in the first or 8 meV in the second, and that gain is counted. One that runs out of steps may have up to 50 meV left. The size correction (after Kumagai and Oba) uses a static permittivity of 5.9 to 11.5 by axis.", "Only the nearest neighbours are listed, so longer bonds may be left out. Where Y has a partly filled d shell, its levels are less sure, since r²SCAN misplaces such a shell. HSE06 often makes so wide a gap too narrow, by a few tenths of an eV or, in the widest, by over 2 eV, so levels may lie further from one edge or both than is given, and one just inside the true gap may be missed. The edges' error also passes into the formation energies of charged states, and of those with a shallow or localised carrier.", "The remaining notes are on the crystal's structure and ground state.", "The gap of a halide in r²SCAN is typically 25 to 35% too narrow, by our tests."], "caution": "Some of these results are doubtful; see the notes after them.", "values": {"host_band_gap_eV": 8.72, "stable_charges": [0, -1], "further_charges_may_be_stable": true, "transition_levels": [{"charges": "0/-1", "above_valence_band_eV": 2.93, "below_conduction_band_eV": 5.79, "kind": "hole localised at the defect"}], "formation_energy_with_fermi_level_at_valence_band_top_eV": {"0": 0.28, "-1": 3.22}, "formation_energy_with_fermi_level_in_mid_gap_eV": -1.15, "growth_for_these_energies": {"favours_the_defect": "most", "chemical_potentials_from_elements_at_0_K_eV": {"Y": -14.84, "Th": -18.66}, "in_equilibrium_with": ["F₂ gas at 1000 K and 1 bar", "solid Rb₂YF₅ (structure by analogy)"]}, "unpaired_electrons": {"0": 1, "-1": 0}, "capture_of_a_carrier": {"charge_before": 0, "captures": "electron", "zero_phonon_line_eV": 5.79, "relaxation_energy_eV": 2.65, "mean_phonon_energy_meV": 47, "huang_rhys_factor": 56.0, "classical_barrier_to_nonradiative_capture_eV": 0.93, "emission_peak_if_radiative_eV": 3.15, "emission_width_at_300_K_eV": 0.98}}, "structure": {"cell": {"a": 6.854, "c": 3.837}, "sites": [["Rb", "2c", "1/3", "2/3", 0], ["Th", "1b", 0, 0, 0.5], ["F", "3f", 0.2201, 0, 0], ["F", "3g", 0.6657, 0, 0.5]], "relaxed_in": "r²SCAN", "starting_structure": "a measured one from the Crystallography Open Database"}, "ground_state": {"method": "r²SCAN", "program": "our DFT code", "energy_above_hull_meV_per_atom": 0, "magnetic_order": "none"}, "notes_on_the_results": {"notes": ["Aligned by the mean electrostatic potential, HSE06's valence-band top lies 1.05 eV below r²SCAN's, and its conduction-band bottom 0.54 eV above r²SCAN's, whose gap is 7.13 eV with the supercell's settings. These values leave out spin–orbit coupling, which narrows the ground state's gap by 0.04 eV. Unless it is said below, a deep level stays put while those edges move, so its depth changes by that edge's shift.", "At the level (0/−1) the hole is localised on a pair of F that were 2.76 Å apart. Its energy is taken from the orbital that it empties, in the distorted cell with that orbital filled, since r²SCAN would spread it out, and moves with the valence-band top from r²SCAN to HSE06. It isn't known whether the defect can turn positive, since no starting structure put a second hole into the first one's distortion.", "At a charge of −1, it has 9 F at 2.22 to 2.46 Å, where Th had 9 F at 2.29 to 2.44 Å. At a charge of 0 the defect has the localised hole. It is shared by two F, which close from 2.76 to 2.00 Å and hold 57% and 40% of its orbital.", "At a charge of 0 the defect can capture an electron from the conduction-band bottom, which frees 5.79 eV. The atoms then move, by 5.6 amu^½ Å in mass-weighted distance, and give 2.65 eV to phonons, so the emission peaks at 3.15 eV. Of that relaxation, 0.59 eV is the correction for the cell's size, mostly for the ions' polarisation beyond it. The motion and its forces are only those within the cell. By the forces that set off that motion, the phonons' mean energy is 47 meV, and so the Huang–Rhys factor is 56. That makes the band 0.83 eV wide at half its height in the cold, and 0.98 eV at 300 K. The two states' parabolas cross 0.93 eV up, which is the classical barrier to capture without light. Any error in HSE06's gap passes into these energies. Stiff modes rule the phonons' mean energy, so the Huang–Rhys factor is a lower bound. The electron is taken from its band's edge, though by this method it first traps itself in this crystal, by 1.18 eV, which would lower the zero-phonon line by as much. In our tests in GaN, this method's emission peaks were 0.15 to 0.9 eV too low.", "Much of the conduction-band bottom lies on Th, whose 5f levels r²SCAN misplaces, so the defect's levels are less sure than usual.", "These further numbers aren't settled. A state at a charge of +1 isn't counted, since this method can't put a further, loosely held hole on the same footing as the trapped first one. If it is counted, then by r²SCAN's own states, at +1, 0 and −1, without the trapped one, (+1/0) lies 1.05 eV above the valence-band top.", "By this method a hole also traps itself in the perfect crystal, by 1.81 eV, so no more than the rest of its depth binds it to the defect.", "F₂ is taken as no richer than at 1000 K and 1 bar, and all else is at 0 K. With the Fermi level less than 5.51 eV below the conduction-band bottom its energy is below zero, so it would form until it had pushed the Fermi level back."]}, "run_times": {"this_property": ["Our DFT code, r²SCAN single point (9 atoms, 96 k-points): 7 s on 4 vCPUs (AMD EPYC).", "Our DFT code, HSE06 single point with band energies (9 atoms, 45 k-points, bands at 3 k-points): 20 s on 16 vCPUs (AMD EPYC).", "Our DFT code, r²SCAN single point with band energies (9 atoms, 200 k-points, bands at 4 k-points): 10 s on 4 vCPUs (AMD EPYC).", "Our DFT code, r²SCAN DFPT Γ-point phonons, permittivity and Born charges with their ground state (9 atoms, 96 k-points, further k-points of its own for the field's response): 19 s on 16 vCPUs (AMD EPYC).", "pydefect, finite-size charge corrections, 18 runs: 2 to 4 s each on 4 vCPUs, summing to 43 s.", "Its runs, timed or not, include those on the perfect crystal, and any on an element, but not those behind its hull of competing phases."]}}